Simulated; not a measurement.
{"series": "Scattering at IrAl(110), under a thin layer or a sheet", "what_changes": "the layer", "about": "These values are gathered from the members' own records, and the series may have further members that aren't given here. A pair of members is compared in the methods that have both. The methods disagree on it if two put it in opposite orders, each by more than any stated margin, and it's otherwise too close to tell if one is within that margin. Signs are counted likewise. A percentage is null where the mean size is within the margin. Agreement between methods doesn't show that they're right.", "quantities": [{"quantity": "drift_lost", "methods_and_checks": ["Plane-wave PAW DFT in the DFT code gave the probabilities with which the face reflects each Bloch state at the Fermi level of a half-infinite crystal into each other one. Boltzmann's equation then gave what that costs a current along the face, with the crystal's own band velocities and one mean free path for all states. Nothing is fitted. Structures were relaxed in r²SCAN (with rVV10 under a sheet), in cells about 1 nm wide, but for steps and ordered layers. A learned potential first relaxed any defects and roughness, and annealed or melted any cover that was laid at random, which may have ordered. All methods share those structures. Faces and their endings were chosen by their geometry, and not by their energies. drift_lost is 0 for a face that keeps every electron's velocity along it, and 1 for a diffuse one, and it passes 1 where electrons are turned back. One minus it is the specularity that gives a thick film the same resistivity under Fuchs' boundary condition on this crystal's own Fermi surface. That isn't the one that the free-electron formula would fit, nor the share that keeps its wavevector. The added resistivity times the thickness is for one such face on a film that is much thicker than the mean free path, and doesn't depend on that path. Both are means over the current's directions in the face, unless one is named. A point defect's cross-section is the rise in drift_lost over the flat bare face's, times the area for each defect. The atoms are frozen. Left out are roughness on scales beyond the cell, any conduction by surface states or by a covering layer itself, collisions while an electron lingers at the face, and a thin film's own quantised bands. This method missed its lab check. The main method differed from 14 measured rises in resistivity of thin single-crystal films, of 6 elemental metals, by a factor of 1.8 on average (all too low), with a guessed roughness or cover and the other face diffuse. In the one magnet it was over fourfold too low. It differed from 12 measured effects of covering or roughening a face by a factor of 2.0 on average, and on differences between one metal's covers did hardly better than predicting none. Nearly all of those measurements are from one laboratory. No compound has a firm check. Earlier calculations of scattering at faces missed too. For adsorbates in eight small cells, a cutoff of 570 eV, a thicker slab and a denser self-consistent mesh each moved drift_lost by at most 1.5%, four times the summed k-points by at most 3% (but one bare face's by 7%), and a deeper and finer relaxation by at most 6%. Cells 1.5 times as wide moved it by at most 3% for four rough faces and by +13% for an oxidised one, and raised four lone adsorbates' cross-sections by 0 to 23%. A smearing of 0.2 eV can itself change a face's reflections. Quantum wave packets, in tight-binding models fitted to DFT, were run on wide unrelaxed films 4 to 10 nm thick, with a lifetime of 15 fs. Their rise over the bulk's resistivity was the following multiple of this model's for the same finite film: 1.07 to 1.4 for rough Cu(111) and Cu(100), 1.4 to 1.6 for rough Rh(111), 1.6 to 2.4 for rough Mo(100), 0.8 to 0.9 for flat Cu(111), 1.2 to 1.3 for flat Rh(111), and 1.6 to 1.9 for flat Mo(100). On flat Cu(100) they gave a rise of 2 to 4%, where this model gives under 0.5%."], "members": [{"member": "flat and bare", "r²SCAN": 0.248, "PBEsol": 0.233, "LAK": 0.285, "PBEsol+SOC": 0.193}, {"member": "a thin quenched layer of Al2O3", "note": "Its two samples' drift_lost differs by 0.06. Its own record has a doubt."}, {"member": "a thin quenched layer of Co"}, {"member": "a thin quenched layer of Ru", "note": "So thin a metal can crystallise as it cools, and its scattering then hangs on how its count of atoms fits the cell. Here each sample formed planes, of 16+16 atoms. Its own record has a further doubt."}, {"member": "a thin quenched layer of Si3N4", "note": "Its two samples' drift_lost differs by 0.10. Its own record has a doubt."}, {"member": "a thin quenched layer of SiC", "note": "Its own record has a doubt."}, {"member": "a thin quenched layer of SiO2", "note": "Its two samples' drift_lost differs by 0.12. Its own record has a doubt."}, {"member": "a thin quenched layer of SiO2 with about 4 more O atoms on each nm²", "note": "Its own record has a doubt."}, {"member": "a thin quenched layer of SiOCH", "note": "Its two samples' drift_lost differs by 0.09. Its own record has a doubt."}, {"member": "a thin quenched layer of Ta", "note": "So thin a metal can crystallise as it cools, and its scattering then hangs on how its count of atoms fits the cell. Here each sample formed planes, of 12+12+2 atoms. Its own record has a further doubt."}, {"member": "a thin quenched layer of TaN", "note": "Sample 1 of the layer is at least partly crystalline: in its most ordered slice of 16 heavy atoms, the strongest Bragg peak off the normal is 0.93 of the way from that of random places to a lattice's. Sample 2 of the layer is at least partly crystalline: in its most ordered slice of 16 heavy atoms, the strongest Bragg peak off the normal is 0.81 of the way from that of random places to a lattice's. Its two samples' drift_lost differs by 0.11. Its own record has a further doubt."}, {"member": "a thin quenched layer of TiN", "note": "So thin a layer of TiN can crystallise as it cools, and its scattering then hangs on how its count of atoms fits the cell. Here each sample formed planes, of 21+23 or 24+20 atoms. Sample 1 of the layer is at least partly crystalline: in its most ordered slice of 16 heavy atoms, the strongest Bragg peak off the normal is 0.98 of the way from that of random places to a lattice's. Sample 2 of the layer is at least partly crystalline: in its most ordered slice of 16 heavy atoms, the strongest Bragg peak off the normal is 0.97 of the way from that of random places to a lattice's. Its two samples' drift_lost differs by 0.06. Its own record has a further doubt."}]}]}